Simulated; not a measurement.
{"formula": "HfFeIrAl", "space_group": "F-43m", "property": "band gap", "method": {"name": "HSE06, without phonons or spin–orbit coupling, but for the values that name the coupling", "program": "dft", "known_error": "In our tests on eight compounds of Cr, Fe, Co or Ni without moments, HSE06's gap was always wider than the measured one, by 0.5 to 2.3 eV, about as much as it lay above plain r²SCAN's."}, "notes": ["In our tests on eight semiconductors of Ru or Ir, HSE06's gaps were 0.3 eV wider than measured on average, and r²SCAN's were the nearer in six.", "HSE06's band edges were sought on its k-mesh, at points where the ground state's bands lie at or near their edges, and where its own levels pointed to a narrower gap. So a place that symmetry doesn't fix is usually taken from those bands, and is only rough.", "The change that spin–orbit coupling makes to the gap is from HSE06 made self-consistent with it.", "Coordinates of k are in the reciprocal axes of the conventional cell.", "The remaining notes are on the crystal's structure and ground state.", "r²SCAN puts the magnetic metals Cr, Fe and Co too low in energy beside many of their compounds, so one that has been made can seem unstable, most of all where that element is among its competing phases."], "values": {"band_gap_eV": 1.51, "gap_type": "indirect, but nearly direct", "valence_top_at": "Γ", "conduction_bottom_at": "near k = (0.67, 0, 0)", "least_direct_gap_eV": 1.53, "least_direct_gap_at": "Γ", "band_gap_with_spin_orbit_eV": 1.4, "gap_type_with_spin_orbit": "indirect", "least_direct_gap_with_spin_orbit_eV": 1.43}, "structure": {"cell": {"a": 6.146}, "sites": [["Hf", "4a", 0, 0, 0], ["Fe", "4c", 0.25, 0.25, 0.25], ["Ir", "4d", 0.75, 0.75, 0.75], ["Al", "4b", 0.5, 0.5, 0.5]], "relaxed_in": "r²SCAN", "starting_structure": "a calculated one from the Open Quantum Materials Database"}, "ground_state": {"method": "r²SCAN", "program": "dft", "energy_above_hull_meV_per_atom": 50, "band_gap_eV": 0.51, "band_gap_with_spin_orbit_eV": 0.46, "magnetic_order": "none"}, "run_times": {"this_property": ["HSE06 single point with band energies, 2 runs (4 atoms, bands at 1 k-point): 7 s (4×4×4 k-mesh) and 17 s (6×6×6 k-mesh) on 16 vCPUs (AMD EPYC).", "HSE06+SOC single point with band energies (4 atoms, 4×4×4 k-mesh, bands at 1 k-point): 37 s on 16 vCPUs (AMD EPYC).", "Together these used 16 vCPU-minutes."]}}